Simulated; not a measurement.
{"formula": "TmCuS2", "space_group": "Pnma", "property": "refractive index and optical absorption", "method": {"name": "r²SCAN by independent particles, moved to HSE06's gap, without excitons, local fields, phonons or spin–orbit coupling", "program": "our DFT code"}, "notes": ["The 4f electrons of Tm are held in the core, so every transition from or to them is missing, and the real crystal can absorb light below these onsets.", "The onsets share the error of HSE06's gap. In our tests on 80 compounds of Cu or Ag, HSE06 missed the measured gap by 0.35 eV on average, and was usually too narrow.", "The remaining notes are on the crystal's structure and ground state.", "Tm is calculated as trivalent, with its 4f electrons held in the core, so their moment and levels are left out. Its PAW file is pslibrary's, regenerated with an added f projector that was set by agreement with VASP.", "Tm's empty 4f level may really lie below the conduction band, and narrow the gap.", "r²SCAN puts Cu's and Ag's filled d levels too high, so such a compound's gap is typically 0.6 to 1.1 eV too narrow, and can close."], "structure": {"cell": {"a": 13.21, "b": 3.896, "c": 6.201}, "sites": [["Tm", "4c", 0.1342, 0.25, 0.0001], ["Cu", "4c", 0.455, 0.25, 0.8798], ["S", "4c", 0.2948, 0.25, 0.7391], ["S", "4c", 0.4602, 0.25, 0.2575]], "relaxed_in": "r²SCAN", "starting_structure": "a calculated one from the Materials Project"}, "values": {"refractive_index_at_long_wavelengths": 2.57, "electronic_permittivity": 6.62, "refractive_index_at_589_nm": 2.76, "refractive_index_at_589_nm_by_polarisation": {"along a": 2.65, "along b": 2.81, "along c": 2.83}, "birefringence_at_long_wavelengths": 0.118, "birefringence_at_589_nm": 0.173, "abbe_number": 9.7, "onset_of_direct_absorption_at_1_per_μm_eV": 3.0, "onset_above_band_gap_eV": 0.32, "onset_of_direct_absorption_at_10_per_μm_eV": 3.4, "direct_absorption_at_589_nm_per_μm": 0, "efficiency_of_an_ideal_solar_cell_0.5_μm_thick_by_direct_absorption_percent": 4.1}, "ground_state": {"method": "r²SCAN", "program": "our DFT code", "energy_above_hull_meV_per_atom": 0, "magnetic_order_without_4f_moments": "none"}, "notes_on_the_results": {"notes": ["Every transition is moved up by 0.74 eV, which makes the least direct gap 2.76 eV, as in HSE06. The band gap in HSE06 is 2.69 eV, and without phonons nothing is absorbed between the two.", "The transition across r²SCAN's least direct gap, at Γ, is forbidden or nearly so: its Kane energy 2|p|²/m is under 0.01 eV. The first transition at that point whose mean Kane energy is 1 eV or more lies 0.70 eV higher.", "Some polarisation reaches 1 per μm at 2.97 eV, and at 3.11 eV all of them do, a spread of 0.13 eV. By axis, it is first reached at 3.11 eV along a, 2.97 eV along b and 3.03 eV along c.", "Up to 10 eV, the mean ε₂, smoothed, has peaks of 8.3 at 3.9 eV, 7.0 at 5.9 eV and 7.5 at 7.6 eV.", "Sunlight (AM1.5G) offers 4.1 mA/cm² above the band gap of 2.69 eV, of which a film 500 nm thick on a mirror, with no reflection at its front, absorbs 1.9 by direct transitions. With only the radiative loss of a perfect absorber with that gap, a film's efficiency would be 4.1%.", "The remaining notes are on the crystal's structure and ground state.", "The crystal's relaxation began in space group P2_12_12_1 with 16 atoms in the primitive cell, and ended within 0.03 Å of the higher symmetry of space group Pnma."], "on_the_method": {"known_error": "We have no test with 4f electrons held in the core, and in our tests on 54 other crystals with direct gaps over 1.2 eV, it missed the refractive index measured below the gap by 3% on average."}}, "run_times": {"this_property": ["Our DFT code, HSE06 single point with band energies (16 atoms, 30 k-points, bands at 6 k-points): 3.3 min on 16 vCPUs (AMD EPYC).", "Our DFT code, r²SCAN single point with independent-particle optics, 2 runs (16 atoms, 64 k-points): 25 s (1 k-point for the optics, 46 empty bands) and 9.9 min (82 empty bands) on 4 vCPUs (AMD EPYC).", "Together these used 94 vCPU-minutes."]}}